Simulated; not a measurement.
{"formula": "C15H18INO", "space_group": "P-1", "property": "band gap", "method": {"name": "HSE06, without phonons or spin–orbit coupling, but for the values that name the coupling", "program": "dft", "known_error": "In our tests on crystals of molecules or rare-gas atoms, HSE06's gap was 2 to 4.6 eV narrower than our G₀W₀'s and 3.8 narrower than one measured band gap, though 0.3 above one edge of absorption."}, "notes": ["The change that spin–orbit coupling makes to the gap is from HSE06 made self-consistent with it.", "Coordinates of k are in the reciprocal axes of the conventional cell."], "values": {"band_gap_eV": 4.01, "gap_type": "indirect, but nearly direct", "valence_top_at": "zone-boundary point k = (0.5, −0.5, 0.5)", "conduction_bottom_at": "zone-boundary point k = (0.5, −0.5, 0)", "least_direct_gap_eV": 4.04, "least_direct_gap_at": "zone-boundary point k = (0.5, −0.5, 0.5)", "band_gap_with_spin_orbit_eV": 4.02, "least_direct_gap_with_spin_orbit_eV": 4.05}, "structure": {"cell": {"a": 8.474, "b": 8.888, "c": 9.785, "alpha": 114.07, "beta": 93.49, "gamma": 98.1}, "sites": [["C", "2i", 0.0367, 0.1484, 0.2837], ["C", "2i", 0.0447, 0.783, 0.3354], ["C", "2i", 0.0994, 0.7923, 0.7743], ["C", "2i", 0.1267, 0.6904, 0.3891], ["C", "2i", 0.1276, 0.9018, 0.2929], ["C", "2i", 0.1333, 0.2187, 0.689], ["C", "2i", 0.1412, 0.1357, 0.8006], ["C", "2i", 0.1568, 0.2596, 0.9661], ["C", "2i", 0.2436, 0.3887, 0.7411], ["C", "2i", 0.2429, 0.5029, 0.9068], ["C", "2i", 0.2929, 0.9183, 0.2947], ["C", "2i", 0.2952, 0.7149, 0.4019], ["C", "2i", 0.2853, 0.4139, 1.0045], ["C", "2i", 0.3759, 0.8288, 0.354], ["C", "2i", 0.386, 0.6098, 0.4526], ["H", "2i", 0.0408, 0.2996, 0.9878], ["H", "2i", 0.062, 0.5982, 0.4215], ["H", "2i", 0.054, 0.6676, 0.7655], ["H", "2i", 0.1485, 0.8753, 0.8911], ["H", "2i", 0.1236, 0.5354, 0.9262], ["H", "2i", 0.1665, 0.1335, 0.5813], ["H", "2i", 0.18, 0.1954, 0.0377], ["H", "2i", 0.1973, 0.7848, 0.7054], ["H", "2i", 0.2112, 0.4465, 0.6664], ["H", "2i", 0.2378, 0.0633, 0.782], ["H", "2i", 0.2944, 0.4972, 0.1242], ["H", "2i", 0.3268, 0.6208, 0.9384], ["H", "2i", 0.336, 0.5905, 0.5456], ["H", "2i", 0.3762, 0.4844, 0.3614], ["H", "2i", 0.3668, 0.3685, 0.7251], ["H", "2i", 0.403, 0.377, 0.9841], ["H", "2i", 0.5056, 0.8444, 0.3584], ["H", "2i", 0.5127, 0.666, 0.4887], ["O", "2i", 0.1583, 0.245, 0.3615], ["N", "2i", 0.0173, 0.9786, 0.2418], ["I", "2i", 0.4195, 0.0409, 0.1802]], "relaxed_in": "r²SCAN+rVV10", "starting_structure": "a measured one from the Crystallography Open Database"}, "ground_state": {"method": "r²SCAN+rVV10", "program": "dft", "energy_above_hull_meV_per_atom": 158, "band_gap_eV": 3.19, "band_gap_with_spin_orbit_eV": 3.2, "magnetic_order": "none"}, "notes_on_the_results": {"notes": ["The remaining notes are on the crystal's structure and ground state.", "Its volume ends 6% smaller than in the measured structure from which it began. The calculation leaves out thermal and zero-point expansion."]}, "run_times": {"this_property": ["HSE06 single point with band energies, 2 runs (72 atoms): 32 s (8 k-points, bands at 1 k-point) and 44 s (12 k-points, bands at 7 k-points) on 32 vCPUs (Intel Xeon).", "HSE06+SOC single point with band energies (72 atoms, 8 k-points, bands at 1 k-point): 3.2 min on 32 vCPUs (Intel Xeon).", "Together these used 2.4 vCPU-hours."]}}